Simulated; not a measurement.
{"formula": "Sr3Ag4Si2", "space_group": "C2/m", "property": "electric field gradients and quadrupole couplings", "method": {"name": "r²SCAN", "program": "dft", "known_error": "In our tests on 74 crystals, 83 quadrupole couplings of various elements lay typically 10% from the measured ones, and within 25% four times in five, though small ones can be far off."}, "notes": ["The gradients are for atoms at rest. Vzz is the tensor's principal value of largest size. A coupling is the size of eQVzz/h, for the isotope's tabulated quadrupole moment Q (Stone, IAEA, INDC(NDS)-0833, 2021). A site's number counts its element's sites in the structure's order."], "caution": "Some of these results are doubtful; see the notes after them.", "values": {"sites": {"Sr1": {"Vzz_1e21_V_per_m2": 3.64, "asymmetry": 0.71, "Vzz_axis": "at 64° to its shortest bond (to Ag)", "isotope": "87Sr", "quadrupole_coupling_size_MHz": 26.8, "highest_NQR_line_MHz": 4.28}, "Sr2": {"Vzz_1e21_V_per_m2": 3.45, "asymmetry": 0.93, "Vzz_axis": "along b", "isotope": "87Sr", "quadrupole_coupling_size_MHz": 25.4, "highest_NQR_line_MHz": 3.92}, "Ag1": {"Vzz_1e21_V_per_m2": -16.0, "asymmetry": 0.57}, "Ag2": {"Vzz_1e21_V_per_m2": 12.5, "asymmetry": 0.88}, "Si": {"Vzz_1e21_V_per_m2": -1.55, "asymmetry": 0.75}}}, "structure": {"cell": {"a": 11.681, "b": 4.528, "c": 8.954, "beta": 101.43}, "sites": [["Sr", "2a", 0, 0, 0], ["Sr", "4i", 0.33, 0, 0.3391], ["Ag", "4i", 0.0565, 0, 0.3761], ["Ag", "4i", 0.286, 0, 0.9306], ["Si", "4i", 0.3996, 0, 0.7163]], "relaxed_in": "r²SCAN", "starting_structure": "a calculated one from the Alexandria database"}, "ground_state": {"method": "r²SCAN", "program": "dft", "energy_above_hull_meV_per_atom": 70, "magnetic_order": "none"}, "notes_on_the_results": {"notes": ["At Ag1, Ag2 and Si, a coarser mesh of k-points may change the gradient by up to a quarter, or by 0.04 × 10²¹ V/m² where it is small.", "Where the asymmetry is near 1, Vzz's sign and axis say little."]}, "run_times": {"this_property": ["r²SCAN single point with electric field gradients, 2 runs (9 atoms): 17 s (810 k-points) and 29 s (1,728 k-points) on 16 vCPUs (AMD EPYC)."]}}